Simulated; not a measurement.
{"formula": "TiMn2Pt", "space_group": "P4/mmm", "property": "vacancy", "of": {"defect": "Mn vacancy", "charge": 0}, "method": {"name": "r²SCAN supercell, relaxed in a fixed cell", "program": "dft", "known_error": "In 25 pure metals the vacancy's energy was 0.3 eV from the measured one on average and up to 1.1 eV off; no alloy or metallic compound was checked, and of magnetic compounds only two oxides, whose O vacancies were 0.3 and 0.9 eV too high."}, "notes": ["It is in a ferrimagnetic supercell of 48 atoms that repeats every 9.4 Å.", "In the compound the chemical potential of Mn is at most its element's, and wherever it is lower, the vacancy costs less by as much.", "The values leave out spin–orbit coupling.", "The remaining notes are on the crystal's structure and ground state.", "r²SCAN can give a metal moments that are too large, or that the real one lacks, and can choose the wrong order.", "r²SCAN's large moments on Mn made several metals' volumes over 5% too large in our tests."], "structure": {"cell": {"a": 3.974, "c": 3.742}, "sites": [["Ti", "1a", 0, 0, 0], ["Mn", "2e", 0, 0.5, 0.5], ["Pt", "1c", 0.5, 0.5, 0]], "relaxed_in": "r²SCAN", "starting_structure": "a calculated one from the Alexandria database"}, "values": {"formation_energy_with_its_atom_put_in_its_element_eV": 1.91, "the_same_with_no_atom_moved_eV": 2.08, "element_as": "antiferromagnetic δ-Mn (space group Im-3m, lower in r²SCAN than its usual form)", "change_of_net_moment_muB": -3.2}, "ground_state": {"method": "r²SCAN", "program": "dft", "energy_above_hull_meV_per_atom": 0, "magnetic_order": "ferrimagnetic"}, "notes_on_the_results": {"notes": ["Relaxing moves the nearest atoms: 4 Ti by 0.11 Å inwards; 4 Pt by 0.01 Å outwards; 4 Mn by 0.02 Å inwards.", "A learned potential (PET-OMat) gave DFT its first guess, and found no other low minimum by pushing the atoms around this vacancy."]}, "run_times": {"this_property": ["The learned potential PET-OMat, relaxations of a supercell with a vacancy (47 atoms, 1 defect position): 24 s on 16 vCPUs (AMD EPYC).", "r²SCAN relaxation in a fixed cell, 2 runs (3×3×3 k-mesh, spin-polarised): 2.8 min (48 atoms, 4 steps) and 4.2 min (47 atoms, 5 steps) on 16 vCPUs (Intel Xeon).", "r²SCAN single point, 2 runs (4 atoms, spin-polarised): 21 s (324 k-points) and 2.2 min (2,592 k-points) on 4 vCPUs (Intel Xeon).", "r²SCAN single point, 2 runs (47 atoms, spin-polarised): 1.8 min (3×3×3 k-mesh) and 8.5 min (216 k-points) on 16 vCPUs (Intel Xeon).", "Together these used 4.9 vCPU-hours.", "Its runs, timed or not, include those on the perfect crystal, but not any shared ones behind its element's energy."]}}